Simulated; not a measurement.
{"material": "amorphous Sc₂Sn₂O₇ on 4H-SiC", "family": "amorphous insulators on GaN and silicon carbide", "design": {"channel": "4H-SiC", "host": "Sc", "guest": "Sn", "share": 0.5, "nitrogen": 0}, "what": "one periodic stack of amorphous Sc₂Sn₂O₇ and 4H-SiC(0001), with two interfaces", "formula": "Sc18Sn18C120H24O75Si120", "method": "Quenched from the melt with the learned potential PET-MAD, and partly relaxed in r²SCAN with the channel's inner planes held. The barriers use this stack's line-up, HSE06 edges for the channel, and dielectric-dependent PBE0 edges for the vibrating glass. The channel is two mirrored halves, whose backs are capped with hydrogen and face each other across a gap.", "check_against_measurements": {"summary": "Barriers for holes were compared with 18 photoemission values from three groups, mostly of simple oxides on GaN. A change of insulator within one group's values was 0.63 eV off, against 1.03 eV for predicting no change, but among the metal oxides alone it was hardly better than predicting no change. Barriers for electrons failed the same check (1.6 eV off, no better than no change), and oxynitrides, the interface's own dipole and the other properties are unchecked.", "properties": {"barrier for holes": {"bar": "missed, with an error in a change of 0.63 eV, where 0.5 was allowed and predicting no change gives 1.03", "least_change_taken_as_resolved": "0.65 eV"}}, "failed": {"barrier for electrons": "an error in a change of 1.63 eV, against a bar of 0.50 and 1.60 for predicting no change"}}, "known_limit": "Against 12 measured cases on GaN and SiC, ten of this method's conduction edges were within about 0.8 eV, as often high as low. MgO's was about 3 eV too low, and that of an oxide of Al and Ti 1.5 eV too high. So a change in the barrier for electrons between insulators was no better than predicting none.", "caveats": ["By our own rule, a cell is partly crystallised if its cations' strongest Bragg peak is over half a perfect crystal's. Glassy ones have 0.15 to 0.4 of it, and some lie between.", "The hybrid's gaps of these glasses can miss those of real films by about 2 eV either way. Silica's is 9.9 eV against a measured 8.9 (Afanas'ev and Stesmans, 2000), and MgO's barriers on GaN are 2.3 eV for holes and 0.1 for electrons, against a measured 1.2 and 2.8 (Supardan and colleagues, 2019)."], "quench_ps": 13.8, "partly_crystallised": false, "strongest_bragg_peak_of_the_cations": 0.381, "barriers_ev": {"electrons": -0.763, "holes": 1.844}, "r2scan_gap_at_one_k_point_ev": 2.366, "largest_force_left_ev_angstrom": 0.048, "structure_from_learned_potential": {"lattice_angstrom": [[9.228, 5.328, 0.0], [-9.228, 5.328, 0.0], [0.0, 0.0, 43.776]], "sites_fractional": [["Si", 0.9948, 0.5018, 0.6246], ["Si", 0.1658, 0.833, 0.6269], ["Si", 0.9989, 0.0047, 0.6269], ["Si", 0.166, 0.3361, 0.6249], ["Si", 0.3278, 0.6663, 0.6274], ["Si", 0.3341, 0.169, 0.627], ["Si", 0.5002, 0.5044, 0.6259], ["Si", 0.6647, 0.8341, 0.6275], ["Si", 0.4998, 0.0056, 0.6277], ["Si", 0.6624, 0.3353, 0.6246], ["Si", 0.8314, 0.6705, 0.6257], ["Si", 0.8326, 0.1698, 0.6263], ["C", 0.1639, 0.6672, 0.6115], ["C", 0.3316, 0.0013, 0.6126], ["C", 0.1669, 0.1687, 0.612], ["C", 0.3331, 0.503, 0.6118], ["C", 0.4973, 0.8351, 0.6137], ["C", 0.4971, 0.3358, 0.6113], ["C", 0.6656, 0.6694, 0.6116], ["C", 0.8311, 0.0015, 0.6124], ["C", 0.6662, 0.1697, 0.6117], ["C", 0.8294, 0.5025, 0.6112], ["C", 0.9998, 0.8366, 0.6125], ["C", 0.9989, 0.336, 0.6114], ["Si", 0.1666, 0.667, 0.5686], ["Si", 0.3329, 0.0001, 0.5691], ["Si", 0.1669, 0.1667, 0.5688], ["Si", 0.3334, 0.5007, 0.5686], ["Si", 0.4995, 0.8337, 0.5696], ["Si", 0.4991, 0.3336, 0.5684], ["Si", 0.6665, 0.6672, 0.5686], ["Si", 0.8327, 1.0, 0.569], ["Si", 0.6665, 0.1667, 0.5687], ["Si", 0.8325, 0.5004, 0.5682], ["Si", 0.0001, 0.8341, 0.569], ["Si", 0.9998, 0.3337, 0.5684], ["C", 0.1667, 0.5, 0.5542], ["C", 0.3333, 0.8333, 0.5542], ["C", 0.1667, 1.0, 0.5542], ["C", 0.3333, 0.3333, 0.5542], ["C", 0.5, 0.6667, 0.5542], ["C", 0.5, 0.1667, 0.5542], ["C", 0.6667, 0.5, 0.5542], ["C", 0.8333, 0.8333, 0.5542], ["C", 0.6667, 1.0, 0.5542], ["C", 0.8333, 0.3333, 0.5542], ["C", 0.0, 0.6667, 0.5542], ["C", 0.0, 0.1667, 0.5542], ["Si", 0.1667, 0.5, 0.511], ["Si", 0.3333, 0.8333, 0.511], ["Si", 0.1667, 1.0, 0.511], ["Si", 0.3333, 0.3333, 0.511], ["Si", 0.5, 0.6667, 0.511], ["Si", 0.5, 0.1667, 0.511], ["Si", 0.6667, 0.5, 0.511], ["Si", 0.8333, 0.8333, 0.511], ["Si", 0.6667, 1.0, 0.511], ["Si", 0.8333, 0.3333, 0.511], ["Si", 0.0, 0.6667, 0.511], ["Si", 0.0, 0.1667, 0.511], ["C", 0.1667, 0.6667, 0.4966], ["C", 0.3333, 0.0, 0.4966], ["C", 0.1667, 0.1667, 0.4966], ["C", 0.3333, 0.5, 0.4966], ["C", 0.5, 0.8333, 0.4966], ["C", 0.5, 0.3333, 0.4966], ["C", 0.6667, 0.6667, 0.4966], ["C", 0.8333, 0.0, 0.4966], ["C", 0.6667, 0.1667, 0.4966], ["C", 0.8333, 0.5, 0.4966], ["C", 0.0, 0.8333, 0.4966], ["C", 0.0, 0.3333, 0.4966], ["Si", 0.1667, 0.6667, 0.4534], ["Si", 0.3333, 0.0, 0.4534], ["Si", 0.1667, 0.1667, 0.4534], ["Si", 0.3333, 0.5, 0.4534], ["Si", 0.5, 0.8333, 0.4534], ["Si", 0.5, 0.3333, 0.4534], ["Si", 0.6667, 0.6667, 0.4534], ["Si", 0.8333, 0.0, 0.4534], ["Si", 0.6667, 0.1667, 0.4534], ["Si", 0.8333, 0.5, 0.4534], ["Si", 0.0, 0.8333, 0.4534], ["Si", 0.0, 0.3333, 0.4534], ["C", 1.0, 0.5, 0.4392], ["C", 0.1667, 0.8333, 0.4392], ["C", 0.0, 0.0, 0.4392], ["C", 0.1667, 0.3333, 0.4392], ["C", 0.3333, 0.6667, 0.4392], ["C", 0.3333, 0.1667, 0.4392], ["C", 0.5, 0.5, 0.4392], ["C", 0.6667, 0.8333, 0.4392], ["C", 0.5, 1.0, 0.4392], ["C", 0.6667, 0.3333, 0.4392], ["C", 0.8333, 0.6667, 0.4392], ["C", 0.8333, 0.1667, 0.4392], ["Si", 1.0, 0.5, 0.3959], ["Si", 0.1667, 0.8333, 0.3959], ["Si", 0.0, 0.0, 0.3959], ["Si", 0.1667, 0.3333, 0.3959], ["Si", 0.3333, 0.6667, 0.3959], ["Si", 0.3333, 0.1667, 0.3959], ["Si", 0.5, 0.5, 0.3959], ["Si", 0.6667, 0.8333, 0.3959], ["Si", 0.5, 1.0, 0.3959], ["Si", 0.6667, 0.3333, 0.3959], ["Si", 0.8333, 0.6667, 0.3959], ["Si", 0.8333, 0.1667, 0.3959], ["C", 0.1667, 0.6667, 0.3815], ["C", 0.3333, 0.0, 0.3815], ["C", 0.1667, 0.1667, 0.3815], ["C", 0.3333, 0.5, 0.3815], ["C", 0.5, 0.8333, 0.3815], ["C", 0.5, 0.3333, 0.3815], ["C", 0.6667, 0.6667, 0.3815], ["C", 0.8333, 0.0, 0.3815], ["C", 0.6667, 0.1667, 0.3815], ["C", 0.8333, 0.5, 0.3815], ["C", 0.0, 0.8333, 0.3815], ["C", 0.0, 0.3333, 0.3815], ["H", 0.1667, 0.6667, 0.3571], ["H", 0.3333, 0.0, 0.3571], ["H", 0.1667, 0.1667, 0.3571], ["H", 0.3333, 0.5, 0.3571], ["H", 0.5, 0.8333, 0.3571], ["H", 0.5, 0.3333, 0.3571], ["H", 0.6667, 0.6667, 0.3571], ["H", 0.8333, 0.0, 0.3571], ["H", 0.6667, 0.1667, 0.3571], ["H", 0.8333, 0.5, 0.3571], ["H", 0.0, 0.8333, 0.3571], ["H", 0.0, 0.3333, 0.3571], ["Si", 0.003, 0.5042, 0.9984], ["Si", 0.1668, 0.8346, 0.9989], ["Si", 0.0009, 0.0061, 0.0003], ["Si", 0.1692, 0.3345, 0.9985], ["Si", 0.3338, 0.6686, 0.0007], ["Si", 0.3369, 0.1678, 0.0003], ["Si", 0.4979, 0.5009, 0.0006], ["Si", 0.67, 0.8377, 0.0016], ["Si", 0.5015, 0.0017, 1.0], ["Si", 0.6689, 0.3376, 0.0], ["Si", 0.8352, 0.6719, 0.9991], ["Si", 0.8333, 0.1714, 0.0003], ["C", 0.1673, 0.6691, 0.0139], ["C", 0.3339, 0.9998, 0.0139], ["C", 0.1699, 0.1689, 0.0142], ["C", 0.3323, 0.5019, 0.0145], ["C", 0.5011, 0.8351, 0.0144], ["C", 0.5016, 0.3352, 0.0146], ["C", 0.6673, 0.6689, 0.0144], ["C", 0.8348, 0.0052, 0.0148], ["C", 0.6667, 0.1696, 0.0144], ["C", 0.8361, 0.504, 0.0134], ["C", 0.0018, 0.8378, 0.0136], ["C", 0.002, 0.3367, 0.0133], ["Si", 0.1664, 0.6668, 0.0572], ["Si", 0.3331, 0.9997, 0.0573], ["Si", 0.1674, 0.1671, 0.0573], ["Si", 0.3328, 0.5001, 0.0574], ["Si", 0.5, 0.8335, 0.0577], ["Si", 0.5003, 0.3335, 0.0576], ["Si", 0.6668, 0.6668, 0.0575], ["Si", 0.8338, 0.001, 0.0578], ["Si", 0.6666, 0.1673, 0.0575], ["Si", 0.8339, 0.5007, 0.057], ["Si", 0.0005, 0.8341, 0.0571], ["Si", 0.0006, 0.3342, 0.0569], ["C", 0.1667, 0.5, 0.0718], ["C", 0.3333, 0.8333, 0.0718], ["C", 0.1667, 1.0, 0.0718], ["C", 0.3333, 0.3333, 0.0718], ["C", 0.5, 0.6667, 0.0718], ["C", 0.5, 0.1667, 0.0718], ["C", 0.6667, 0.5, 0.0718], ["C", 0.8333, 0.8333, 0.0718], ["C", 0.6667, 1.0, 0.0718], ["C", 0.8333, 0.3333, 0.0718], ["C", 0.0, 0.6667, 0.0718], ["C", 0.0, 0.1667, 0.0718], ["Si", 0.1667, 0.5, 0.115], ["Si", 0.3333, 0.8333, 0.115], ["Si", 0.1667, 1.0, 0.115], ["Si", 0.3333, 0.3333, 0.115], ["Si", 0.5, 0.6667, 0.115], ["Si", 0.5, 0.1667, 0.115], ["Si", 0.6667, 0.5, 0.115], ["Si", 0.8333, 0.8333, 0.115], ["Si", 0.6667, 1.0, 0.115], ["Si", 0.8333, 0.3333, 0.115], ["Si", 0.0, 0.6667, 0.115], ["Si", 0.0, 0.1667, 0.115], ["C", 0.1667, 0.6667, 0.1294], ["C", 0.3333, 0.0, 0.1294], ["C", 0.1667, 0.1667, 0.1294], ["C", 0.3333, 0.5, 0.1294], ["C", 0.5, 0.8333, 0.1294], ["C", 0.5, 0.3333, 0.1294], ["C", 0.6667, 0.6667, 0.1294], ["C", 0.8333, 0.0, 0.1294], ["C", 0.6667, 0.1667, 0.1294], ["C", 0.8333, 0.5, 0.1294], ["C", 0.0, 0.8333, 0.1294], ["C", 0.0, 0.3333, 0.1294], ["Si", 0.1667, 0.6667, 0.1726], ["Si", 0.3333, 0.0, 0.1726], ["Si", 0.1667, 0.1667, 0.1726], ["Si", 0.3333, 0.5, 0.1726], ["Si", 0.5, 0.8333, 0.1726], ["Si", 0.5, 0.3333, 0.1726], ["Si", 0.6667, 0.6667, 0.1726], ["Si", 0.8333, 0.0, 0.1726], ["Si", 0.6667, 0.1667, 0.1726], ["Si", 0.8333, 0.5, 0.1726], ["Si", 0.0, 0.8333, 0.1726], ["Si", 0.0, 0.3333, 0.1726], ["C", 1.0, 0.5, 0.1868], ["C", 0.1667, 0.8333, 0.1868], ["C", 0.0, 0.0, 0.1868], ["C", 0.1667, 0.3333, 0.1868], ["C", 0.3333, 0.6667, 0.1868], ["C", 0.3333, 0.1667, 0.1868], ["C", 0.5, 0.5, 0.1868], ["C", 0.6667, 0.8333, 0.1868], ["C", 0.5, 1.0, 0.1868], ["C", 0.6667, 0.3333, 0.1868], ["C", 0.8333, 0.6667, 0.1868], ["C", 0.8333, 0.1667, 0.1868], ["Si", 1.0, 0.5, 0.2301], ["Si", 0.1667, 0.8333, 0.2301], ["Si", 0.0, 0.0, 0.2301], ["Si", 0.1667, 0.3333, 0.2301], ["Si", 0.3333, 0.6667, 0.2301], ["Si", 0.3333, 0.1667, 0.2301], ["Si", 0.5, 0.5, 0.2301], ["Si", 0.6667, 0.8333, 0.2301], ["Si", 0.5, 1.0, 0.2301], ["Si", 0.6667, 0.3333, 0.2301], ["Si", 0.8333, 0.6667, 0.2301], ["Si", 0.8333, 0.1667, 0.2301], ["C", 0.1667, 0.6667, 0.2445], ["C", 0.3333, 0.0, 0.2445], ["C", 0.1667, 0.1667, 0.2445], ["C", 0.3333, 0.5, 0.2445], ["C", 0.5, 0.8333, 0.2445], ["C", 0.5, 0.3333, 0.2445], ["C", 0.6667, 0.6667, 0.2445], ["C", 0.8333, 0.0, 0.2445], ["C", 0.6667, 0.1667, 0.2445], ["C", 0.8333, 0.5, 0.2445], ["C", 0.0, 0.8333, 0.2445], ["C", 0.0, 0.3333, 0.2445], ["H", 0.1667, 0.6667, 0.2689], ["H", 0.3333, 0.0, 0.2689], ["H", 0.1667, 0.1667, 0.2689], ["H", 0.3333, 0.5, 0.2689], ["H", 0.5, 0.8333, 0.2689], ["H", 0.5, 0.3333, 0.2689], ["H", 0.6667, 0.6667, 0.2689], ["H", 0.8333, 0.0, 0.2689], ["H", 0.6667, 0.1667, 0.2689], ["H", 0.8333, 0.5, 0.2689], ["H", 0.0, 0.8333, 0.2689], ["H", 0.0, 0.3333, 0.2689], ["Sn", 0.4231, 0.5616, 0.87], ["Sn", 0.9716, 0.9064, 0.8179], ["O", 0.6558, 0.3422, 0.6624], ["O", 0.1585, 0.8182, 0.6644], ["Sn", 0.8444, 0.0392, 0.9324], ["O", 0.5007, 0.51, 0.6638], ["O", 0.8494, 0.9629, 0.8424], ["O", 0.8653, 0.1366, 0.7299], ["Sc", 0.8651, 0.3579, 0.9284], ["Sn", 0.1504, 0.626, 0.6928], ["Sn", 0.2112, 0.3993, 0.8101], ["O", 0.2714, 0.2938, 0.7803], ["O", 0.6758, 0.5478, 0.7181], ["Sc", 0.8293, 0.4561, 0.8038], ["Sc", 0.1936, 0.1201, 0.7515], ["O", 0.9924, 0.0138, 0.9628], ["O", 0.6435, 0.0787, 0.8471], ["O", 0.2678, 0.4023, 0.8949], ["Sn", 0.6171, 0.6806, 0.6969], ["O", 0.1734, 0.0469, 0.8324], ["O", 0.7229, 0.3149, 0.716], ["O", 0.6782, 0.8541, 0.9637], ["O", 0.6779, 0.2383, 0.9059], ["O", 0.4952, 0.3361, 0.9151], ["Sc", 0.9634, 0.7338, 0.7559], ["O", 0.5722, 0.6482, 0.9105], ["O", 0.1881, 0.0844, 0.909], ["O", 0.3114, 0.866, 0.8475], ["O", 0.3894, 0.4229, 0.8316], ["O", 0.505, 0.0, 0.9624], ["O", 0.3578, 0.7287, 0.9025], ["O", 0.8322, 0.7095, 0.7961], ["Sc", 0.051, 0.9002, 0.9308], ["O", 0.167, 0.3353, 0.6625], ["O", 0.1775, 0.3273, 0.9619], ["O", 0.8341, 0.2819, 0.7906], ["O", 0.8388, 0.1792, 0.6634], ["O", 0.1592, 0.9314, 0.729], ["O", 0.0452, 0.4192, 0.7133], ["Sc", 0.6191, 0.5848, 0.813], ["O", 0.2789, 0.7269, 0.7285], ["Sn", 0.7997, 0.9442, 0.7495], ["Sc", 0.5216, 0.4325, 0.7514], ["Sc", 0.3744, 0.2188, 0.813], ["O", 0.2152, 0.5479, 0.7822], ["O", 0.8275, 0.1763, 0.9624], ["O", 0.9986, 0.9863, 0.7738], ["Sn", 0.6177, 0.3571, 0.8766], ["O", 0.7937, 0.5235, 0.9054], ["O", 0.0325, 0.2703, 0.8338], ["O", 0.1428, 0.7982, 0.7826], ["Sn", 0.2307, 0.714, 0.8137], ["O", 0.6002, 0.4049, 0.7943], ["O", 0.6193, 0.5573, 0.861], ["Sc", 0.6608, 0.5438, 0.9358], ["O", 0.5139, 0.5943, 0.7774], ["O", 0.0324, 0.5039, 0.8979], ["O", 0.0104, 0.5109, 0.9606], ["Sc", 0.7517, 0.8026, 0.8739], ["O", 0.0266, 0.6, 0.8292], ["Sc", 0.8745, 0.3323, 0.7461], ["Sn", 0.995, 0.2214, 0.6927], ["O", 0.5981, 0.8041, 0.7303], ["O", 0.8747, 0.8913, 0.9112], ["O", 0.4067, 0.0068, 0.9017], ["O", 0.5503, 0.7658, 0.8547], ["O", 0.6719, 0.3381, 0.962], ["O", 0.0032, 0.0124, 0.6644], ["Sn", 0.5062, 0.1559, 0.935], ["O", 0.7248, 0.9591, 0.7879], ["O", 0.3508, 0.1835, 0.6646], ["O", 0.4415, 0.2029, 0.8554], ["O", 0.8291, 0.6717, 0.6639], ["O", 0.3092, 0.6522, 0.6646], ["Sn", 0.3231, 0.9198, 0.7539], ["O", 0.4938, 0.0319, 0.7285], ["O", 0.3481, 0.167, 0.9625], ["O", 0.4144, 0.5247, 0.721], ["Sc", 0.2581, 0.0132, 0.872], ["O", 0.7872, 0.4256, 0.8499], ["Sn", 0.5203, 0.167, 0.6957], ["O", 0.8327, 0.6782, 0.962], ["Sc", 0.3319, 0.341, 0.6914], ["O", 0.1473, 0.2015, 0.7145], ["O", 0.9792, 0.5059, 0.6622], ["O", 0.2476, 0.5563, 0.8449], ["Sc", 0.0775, 0.3601, 0.8762], ["O", 0.1605, 0.8276, 0.9612], ["Sc", 0.798, 0.1083, 0.8199], ["Sn", 0.8047, 0.4992, 0.691], ["O", 0.0975, 0.7801, 0.9008], ["O", 0.6485, 0.9422, 0.9079], ["Sc", 0.285, 0.2847, 0.9303], ["O", 0.9156, 0.7708, 0.8563], ["O", 0.4919, 0.4967, 0.9637], ["O", 0.8609, 0.8325, 0.7219], ["O", 0.8943, 0.5235, 0.7614], ["Sc", 0.0279, 0.8702, 0.6915], ["Sn", 0.5093, 0.7697, 0.9342], ["Sn", 0.4983, 0.9206, 0.8715], ["O", 0.3459, 0.0955, 0.7769], ["Sc", 0.1711, 0.6766, 0.9294], ["O", 0.4055, 0.8238, 0.7833], ["Sn", 0.4053, 0.6704, 0.7535], ["Sn", 0.9523, 0.6144, 0.8714], ["O", 0.4244, 0.2644, 0.7216], ["O", 0.9441, 0.2248, 0.9083], ["O", 0.506, 0.024, 0.6643], ["O", 0.3347, 0.6785, 0.9626], ["O", 0.9888, 0.6623, 0.7102], ["O", 0.6669, 0.8277, 0.6647]]}, "structure_after_r2scan": {"lattice_angstrom": [[9.228, 5.328, 0.0], [-9.228, 5.328, 0.0], [0.0, 0.0, 43.776]], "sites_fractional": [["Si", 0.9946, 0.4971, 0.6243], ["Si", 0.1653, 0.8292, 0.6267], ["Si", 0.9977, 0.0003, 0.6269], ["Si", 0.166, 0.3318, 0.625], ["Si", 0.3267, 0.6618, 0.6273], ["Si", 0.3337, 0.1646, 0.6266], ["Si", 0.4996, 0.5002, 0.626], ["Si", 0.664, 0.8296, 0.6277], ["Si", 0.4992, 0.0007, 0.6272], ["Si", 0.6615, 0.3305, 0.6245], ["Si", 0.8302, 0.6653, 0.6259], ["Si", 0.832, 0.1654, 0.6262], ["C", 0.1632, 0.6635, 0.6115], ["C", 0.3313, 0.9974, 0.6123], ["C", 0.1658, 0.1645, 0.612], ["C", 0.3327, 0.4992, 0.6119], ["C", 0.4968, 0.8308, 0.6137], ["C", 0.497, 0.3324, 0.6113], ["C", 0.6653, 0.6656, 0.6118], ["C", 0.8302, 0.9976, 0.6125], ["C", 0.6658, 0.1658, 0.6117], ["C", 0.829, 0.4985, 0.6113], ["C", 0.9984, 0.8326, 0.6128], ["C", 0.999, 0.3322, 0.6115], ["Si", 0.1665, 0.6663, 0.5685], ["Si", 0.3328, 0.9994, 0.569], ["Si", 0.1666, 0.1659, 0.5688], ["Si", 0.3334, 0.5, 0.5687], ["Si", 0.4993, 0.8328, 0.5695], ["Si", 0.4991, 0.3331, 0.5684], ["Si", 0.6664, 0.6666, 0.5687], ["Si", 0.8325, 0.9992, 0.569], ["Si", 0.6665, 0.1662, 0.5686], ["Si", 0.8323, 0.4998, 0.5682], ["Si", 0.9997, 0.8335, 0.569], ["Si", 0.9999, 0.333, 0.5684], ["C", 0.1667, 0.5, 0.5542], ["C", 0.3333, 0.8333, 0.5542], ["C", 0.1667, 1.0, 0.5542], ["C", 0.3333, 0.3333, 0.5542], ["C", 0.5, 0.6667, 0.5542], ["C", 0.5, 0.1667, 0.5542], ["C", 0.6667, 0.5, 0.5542], ["C", 0.8333, 0.8333, 0.5542], ["C", 0.6667, 1.0, 0.5542], ["C", 0.8333, 0.3333, 0.5542], ["C", 0.0, 0.6667, 0.5542], ["C", 0.0, 0.1667, 0.5542], ["Si", 0.1667, 0.5, 0.511], ["Si", 0.3333, 0.8333, 0.511], ["Si", 0.1667, 1.0, 0.511], ["Si", 0.3333, 0.3333, 0.511], ["Si", 0.5, 0.6667, 0.511], ["Si", 0.5, 0.1667, 0.511], ["Si", 0.6667, 0.5, 0.511], ["Si", 0.8333, 0.8333, 0.511], ["Si", 0.6667, 1.0, 0.511], ["Si", 0.8333, 0.3333, 0.511], ["Si", 0.0, 0.6667, 0.511], ["Si", 0.0, 0.1667, 0.511], ["C", 0.1667, 0.6667, 0.4966], ["C", 0.3333, 0.0, 0.4966], ["C", 0.1667, 0.1667, 0.4966], ["C", 0.3333, 0.5, 0.4966], ["C", 0.5, 0.8333, 0.4966], ["C", 0.5, 0.3333, 0.4966], ["C", 0.6667, 0.6667, 0.4966], ["C", 0.8333, 0.0, 0.4966], ["C", 0.6667, 0.1667, 0.4966], ["C", 0.8333, 0.5, 0.4966], ["C", 0.0, 0.8333, 0.4966], ["C", 0.0, 0.3333, 0.4966], ["Si", 0.1667, 0.6667, 0.4534], ["Si", 0.3333, 0.0, 0.4534], ["Si", 0.1667, 0.1667, 0.4534], ["Si", 0.3333, 0.5, 0.4534], ["Si", 0.5, 0.8333, 0.4534], ["Si", 0.5, 0.3333, 0.4534], ["Si", 0.6667, 0.6667, 0.4534], ["Si", 0.8333, 0.0, 0.4534], ["Si", 0.6667, 0.1667, 0.4534], ["Si", 0.8333, 0.5, 0.4534], ["Si", 0.0, 0.8333, 0.4534], ["Si", 0.0, 0.3333, 0.4534], ["C", 1.0, 0.5, 0.4392], ["C", 0.1667, 0.8333, 0.4392], ["C", 0.0, 0.0, 0.4392], ["C", 0.1667, 0.3333, 0.4392], ["C", 0.3333, 0.6667, 0.4392], ["C", 0.3333, 0.1667, 0.4392], ["C", 0.5, 0.5, 0.4392], ["C", 0.6667, 0.8333, 0.4392], ["C", 0.5, 1.0, 0.4392], ["C", 0.6667, 0.3333, 0.4392], ["C", 0.8333, 0.6667, 0.4392], ["C", 0.8333, 0.1667, 0.4392], ["Si", 1.0, 0.5, 0.3959], ["Si", 0.1667, 0.8333, 0.3959], ["Si", 0.0, 0.0, 0.3959], ["Si", 0.1667, 0.3333, 0.3959], ["Si", 0.3333, 0.6667, 0.3959], ["Si", 0.3333, 0.1667, 0.3959], ["Si", 0.5, 0.5, 0.3959], ["Si", 0.6667, 0.8333, 0.3959], ["Si", 0.5, 1.0, 0.3959], ["Si", 0.6667, 0.3333, 0.3959], ["Si", 0.8333, 0.6667, 0.3959], ["Si", 0.8333, 0.1667, 0.3959], ["C", 0.1667, 0.6667, 0.3815], ["C", 0.3333, 0.0, 0.3815], ["C", 0.1667, 0.1667, 0.3815], ["C", 0.3333, 0.5, 0.3815], ["C", 0.5, 0.8333, 0.3815], ["C", 0.5, 0.3333, 0.3815], ["C", 0.6667, 0.6667, 0.3815], ["C", 0.8333, 0.0, 0.3815], ["C", 0.6667, 0.1667, 0.3815], ["C", 0.8333, 0.5, 0.3815], ["C", 0.0, 0.8333, 0.3815], ["C", 0.0, 0.3333, 0.3815], ["H", 0.1667, 0.6667, 0.3571], ["H", 0.3333, 0.0, 0.3571], ["H", 0.1667, 0.1667, 0.3571], ["H", 0.3333, 0.5, 0.3571], ["H", 0.5, 0.8333, 0.3571], ["H", 0.5, 0.3333, 0.3571], ["H", 0.6667, 0.6667, 0.3571], ["H", 0.8333, 0.0, 0.3571], ["H", 0.6667, 0.1667, 0.3571], ["H", 0.8333, 0.5, 0.3571], ["H", 0.0, 0.8333, 0.3571], ["H", 0.0, 0.3333, 0.3571], ["Si", 0.0029, 0.5003, 0.9982], ["Si", 0.1676, 0.8316, 0.9988], ["Si", 0.0012, 0.0028, 0.9998], ["Si", 0.1709, 0.332, 0.998], ["Si", 0.3341, 0.6671, 0.0011], ["Si", 0.3363, 0.1653, 0.0001], ["Si", 0.5002, 0.5049, 0.0006], ["Si", 0.6702, 0.8354, 0.002], ["Si", 0.502, 0.0001, 0.0005], ["Si", 0.6688, 0.3351, 0.9999], ["Si", 0.8355, 0.6689, 0.999], ["Si", 0.8333, 0.1679, 0.0001], ["C", 0.167, 0.6663, 0.0138], ["C", 0.334, 0.9981, 0.0141], ["C", 0.1694, 0.1662, 0.0139], ["C", 0.3327, 0.5003, 0.0144], ["C", 0.5017, 0.8336, 0.0147], ["C", 0.5015, 0.3359, 0.0137], ["C", 0.6695, 0.6684, 0.0148], ["C", 0.8356, 0.003, 0.0145], ["C", 0.6678, 0.1684, 0.0144], ["C", 0.8364, 0.5016, 0.0133], ["C", 0.0021, 0.8354, 0.0132], ["C", 0.0027, 0.3337, 0.0128], ["Si", 0.1663, 0.6663, 0.0572], ["Si", 0.3329, 0.9993, 0.0573], ["Si", 0.1671, 0.1665, 0.0571], ["Si", 0.3327, 0.4996, 0.0574], ["Si", 0.5, 0.8332, 0.0578], ["Si", 0.5002, 0.3338, 0.0572], ["Si", 0.6673, 0.6667, 0.0577], ["Si", 0.834, 0.0007, 0.0577], ["Si", 0.6669, 0.1672, 0.0575], ["Si", 0.834, 0.5002, 0.0569], ["Si", 0.0005, 0.8337, 0.0569], ["Si", 0.0007, 0.3336, 0.0567], ["C", 0.1667, 0.5, 0.0718], ["C", 0.3333, 0.8333, 0.0718], ["C", 0.1667, 1.0, 0.0718], ["C", 0.3333, 0.3333, 0.0718], ["C", 0.5, 0.6667, 0.0718], ["C", 0.5, 0.1667, 0.0718], ["C", 0.6667, 0.5, 0.0718], ["C", 0.8333, 0.8333, 0.0718], ["C", 0.6667, 1.0, 0.0718], ["C", 0.8333, 0.3333, 0.0718], ["C", 0.0, 0.6667, 0.0718], ["C", 0.0, 0.1667, 0.0718], ["Si", 0.1667, 0.5, 0.115], ["Si", 0.3333, 0.8333, 0.115], ["Si", 0.1667, 1.0, 0.115], ["Si", 0.3333, 0.3333, 0.115], ["Si", 0.5, 0.6667, 0.115], ["Si", 0.5, 0.1667, 0.115], ["Si", 0.6667, 0.5, 0.115], ["Si", 0.8333, 0.8333, 0.115], ["Si", 0.6667, 1.0, 0.115], ["Si", 0.8333, 0.3333, 0.115], ["Si", 0.0, 0.6667, 0.115], ["Si", 0.0, 0.1667, 0.115], ["C", 0.1667, 0.6667, 0.1294], ["C", 0.3333, 0.0, 0.1294], ["C", 0.1667, 0.1667, 0.1294], ["C", 0.3333, 0.5, 0.1294], ["C", 0.5, 0.8333, 0.1294], ["C", 0.5, 0.3333, 0.1294], ["C", 0.6667, 0.6667, 0.1294], ["C", 0.8333, 0.0, 0.1294], ["C", 0.6667, 0.1667, 0.1294], ["C", 0.8333, 0.5, 0.1294], ["C", 0.0, 0.8333, 0.1294], ["C", 0.0, 0.3333, 0.1294], ["Si", 0.1667, 0.6667, 0.1726], ["Si", 0.3333, 0.0, 0.1726], ["Si", 0.1667, 0.1667, 0.1726], ["Si", 0.3333, 0.5, 0.1726], ["Si", 0.5, 0.8333, 0.1726], ["Si", 0.5, 0.3333, 0.1726], ["Si", 0.6667, 0.6667, 0.1726], ["Si", 0.8333, 0.0, 0.1726], ["Si", 0.6667, 0.1667, 0.1726], ["Si", 0.8333, 0.5, 0.1726], ["Si", 0.0, 0.8333, 0.1726], ["Si", 0.0, 0.3333, 0.1726], ["C", 1.0, 0.5, 0.1868], ["C", 0.1667, 0.8333, 0.1868], ["C", 0.0, 0.0, 0.1868], ["C", 0.1667, 0.3333, 0.1868], ["C", 0.3333, 0.6667, 0.1868], ["C", 0.3333, 0.1667, 0.1868], ["C", 0.5, 0.5, 0.1868], ["C", 0.6667, 0.8333, 0.1868], ["C", 0.5, 1.0, 0.1868], ["C", 0.6667, 0.3333, 0.1868], ["C", 0.8333, 0.6667, 0.1868], ["C", 0.8333, 0.1667, 0.1868], ["Si", 1.0, 0.5, 0.2301], ["Si", 0.1667, 0.8333, 0.2301], ["Si", 0.0, 0.0, 0.2301], ["Si", 0.1667, 0.3333, 0.2301], ["Si", 0.3333, 0.6667, 0.2301], ["Si", 0.3333, 0.1667, 0.2301], ["Si", 0.5, 0.5, 0.2301], ["Si", 0.6667, 0.8333, 0.2301], ["Si", 0.5, 1.0, 0.2301], ["Si", 0.6667, 0.3333, 0.2301], ["Si", 0.8333, 0.6667, 0.2301], ["Si", 0.8333, 0.1667, 0.2301], ["C", 0.1667, 0.6667, 0.2445], ["C", 0.3333, 0.0, 0.2445], ["C", 0.1667, 0.1667, 0.2445], ["C", 0.3333, 0.5, 0.2445], ["C", 0.5, 0.8333, 0.2445], ["C", 0.5, 0.3333, 0.2445], ["C", 0.6667, 0.6667, 0.2445], ["C", 0.8333, 0.0, 0.2445], ["C", 0.6667, 0.1667, 0.2445], ["C", 0.8333, 0.5, 0.2445], ["C", 0.0, 0.8333, 0.2445], ["C", 0.0, 0.3333, 0.2445], ["H", 0.1667, 0.6667, 0.2689], ["H", 0.3333, 0.0, 0.2689], ["H", 0.1667, 0.1667, 0.2689], ["H", 0.3333, 0.5, 0.2689], ["H", 0.5, 0.8333, 0.2689], ["H", 0.5, 0.3333, 0.2689], ["H", 0.6667, 0.6667, 0.2689], ["H", 0.8333, 0.0, 0.2689], ["H", 0.6667, 0.1667, 0.2689], ["H", 0.8333, 0.5, 0.2689], ["H", 0.0, 0.8333, 0.2689], ["H", 0.0, 0.3333, 0.2689], ["Sn", 0.4206, 0.5315, 0.8692], ["Sn", 0.9708, 0.8784, 0.8176], ["O", 0.6543, 0.333, 0.6624], ["O", 0.1567, 0.8133, 0.6641], ["Sn", 0.8316, 0.0154, 0.933], ["O", 0.5008, 0.5024, 0.6641], ["O", 0.8475, 0.9346, 0.8415], ["O", 0.8653, 0.1142, 0.7291], ["Sc", 0.8658, 0.3387, 0.9288], ["Sn", 0.1473, 0.6016, 0.6933], ["Sn", 0.208, 0.3731, 0.8097], ["O", 0.2681, 0.2673, 0.7804], ["O", 0.6748, 0.5286, 0.7177], ["Sc", 0.8268, 0.4289, 0.8037], ["Sc", 0.1923, 0.0974, 0.7509], ["O", 0.9921, 0.0051, 0.9619], ["O", 0.6427, 0.0458, 0.8491], ["O", 0.2616, 0.3728, 0.8935], ["Sn", 0.6288, 0.6702, 0.6961], ["O", 0.1723, 0.0168, 0.832], ["O", 0.7233, 0.2977, 0.7156], ["O", 0.6766, 0.8447, 0.9639], ["O", 0.6735, 0.2173, 0.9071], ["O", 0.486, 0.3118, 0.9147], ["Sc", 0.9657, 0.7108, 0.7559], ["O", 0.5764, 0.6166, 0.9083], ["O", 0.1813, 0.054, 0.9085], ["O", 0.3107, 0.8361, 0.8483], ["O", 0.3842, 0.3933, 0.8313], ["O", 0.5062, 0.9982, 0.9633], ["O", 0.3577, 0.6924, 0.9033], ["O", 0.8322, 0.6824, 0.7958], ["Sc", 0.0388, 0.8723, 0.9313], ["O", 0.1676, 0.3263, 0.6628], ["O", 0.1841, 0.3236, 0.9614], ["O", 0.8296, 0.2542, 0.7901], ["O", 0.8386, 0.1713, 0.6634], ["O", 0.1565, 0.9078, 0.7292], ["O", 0.0438, 0.396, 0.7127], ["Sc", 0.6188, 0.5604, 0.8127], ["O", 0.2778, 0.7044, 0.7286], ["Sn", 0.7979, 0.9229, 0.7491], ["Sc", 0.5211, 0.4115, 0.751], ["Sc", 0.3719, 0.1917, 0.813], ["O", 0.2134, 0.5222, 0.7818], ["O", 0.8265, 0.1656, 0.962], ["O", 0.995, 0.9578, 0.7732], ["Sn", 0.6149, 0.3324, 0.8763], ["O", 0.7923, 0.5028, 0.9051], ["O", 0.0282, 0.244, 0.8331], ["O", 0.1437, 0.7747, 0.7828], ["Sn", 0.2305, 0.6884, 0.8137], ["O", 0.6002, 0.3813, 0.7938], ["O", 0.6159, 0.524, 0.8595], ["Sc", 0.6624, 0.5149, 0.9369], ["O", 0.511, 0.57, 0.7777], ["O", 0.0322, 0.481, 0.8981], ["O", 0.0095, 0.5011, 0.9602], ["Sc", 0.7502, 0.7766, 0.8738], ["O", 0.026, 0.5752, 0.8292], ["Sc", 0.8741, 0.309, 0.7457], ["Sn", 0.9932, 0.196, 0.6914], ["O", 0.5965, 0.7813, 0.7302], ["O", 0.8688, 0.8723, 0.911], ["O", 0.4015, 0.9781, 0.9025], ["O", 0.5476, 0.7352, 0.8543], ["O", 0.6687, 0.3344, 0.9618], ["O", 0.9993, 0.0051, 0.6648], ["Sn", 0.4975, 0.1364, 0.9346], ["O", 0.7223, 0.9345, 0.7876], ["O", 0.349, 0.1744, 0.6641], ["O", 0.4401, 0.1748, 0.8553], ["O", 0.826, 0.6609, 0.6645], ["O", 0.3068, 0.6434, 0.6645], ["Sn", 0.3235, 0.8972, 0.7538], ["O", 0.4915, 0.0125, 0.7279], ["O", 0.3451, 0.1594, 0.9623], ["O", 0.4119, 0.502, 0.7218], ["Sc", 0.2543, 0.9825, 0.8723], ["O", 0.7878, 0.3969, 0.8503], ["Sn", 0.5215, 0.1521, 0.6958], ["O", 0.8324, 0.6693, 0.9616], ["Sc", 0.3318, 0.3274, 0.691], ["O", 0.1466, 0.1794, 0.714], ["O", 0.9782, 0.496, 0.6622], ["O", 0.2464, 0.5296, 0.8442], ["Sc", 0.0713, 0.3344, 0.8756], ["O", 0.1604, 0.8182, 0.9611], ["Sc", 0.7935, 0.0801, 0.8202], ["Sn", 0.8053, 0.4835, 0.6906], ["O", 0.0945, 0.7568, 0.9008], ["O", 0.6368, 0.9056, 0.9094], ["Sc", 0.2652, 0.2502, 0.9291], ["O", 0.9128, 0.7434, 0.8561], ["O", 0.5049, 0.5248, 0.9632], ["O", 0.8553, 0.8119, 0.7204], ["O", 0.8976, 0.5002, 0.7617], ["Sc", 0.0288, 0.8572, 0.6909], ["Sn", 0.5076, 0.7191, 0.9356], ["Sn", 0.4949, 0.888, 0.8735], ["O", 0.3449, 0.0724, 0.7764], ["Sc", 0.1749, 0.6621, 0.9299], ["O", 0.4048, 0.799, 0.7831], ["Sn", 0.4037, 0.6459, 0.7532], ["Sn", 0.9514, 0.5888, 0.8714], ["O", 0.4225, 0.2443, 0.7214], ["O", 0.9388, 0.1995, 0.9081], ["O", 0.5055, 0.014, 0.664], ["O", 0.3359, 0.6736, 0.963], ["O", 0.9888, 0.644, 0.7101], ["O", 0.6665, 0.8188, 0.6649]]}, "definitions": "The barrier for holes is the channel's valence edge less the insulator's, and that for electrons is the insulator's conduction edge less the channel's. By our own rule, the glass's valence edge passes over one filled level for every 20 anions, which in oxides usually puts it 0.2 to 0.7 eV under the highest, and with nitrogen can put it further. Its conduction edge passes over up to as many empty levels that are spread over fewer than ten atoms.", "run_times": ["r²SCAN and HSE06 on the channel's crystal (8 atoms): 8 s on 16 vCPUs (Intel Xeon).", "melt, quench and vibrations of the glass with PET-MAD, 6 runs (110 atoms): 2,367 to 4,949 s each on 4 vCPUs (AMD EPYC).", "r²SCAN relaxation of the glass in the DFT code, 6 runs (110 atoms): 185 to 1,303 s each on 16 vCPUs (AMD EPYC, Intel Xeon).", "levels of the glass in the DFT code, once with HSE06 and twice with dielectric-dependent PBE0, 6 runs (110 atoms): 324 to 819 s each on 16 vCPUs (AMD EPYC, Intel Xeon).", "melt and quench of the insulator on the channel with PET-MAD, 10 runs (279 atoms): 785 to 2,337 s each on 16 vCPUs (AMD EPYC, Intel Xeon).", "r²SCAN relaxation of the stack in the DFT code, 10 runs (375 atoms): 186 to 452 s each on 16 vCPUs (AMD EPYC, Intel Xeon)."]}